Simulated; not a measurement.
{"fragment": "cyclo[CH2CHCHCHCHCH]", "formula": "C6H7", "face": "Ir(100)", "about": "Part of a network of reactions for the thermal atomic layer deposition of Ir on itself. The slab was cut from the crystal at rev-vdW-DF2's lattice (a = 3.859 Å), and is 7.7 Å thick, with its lowest 60% of atoms held. In rev-vdW-DF2 its surface energy is 22% above that of the lowest face that was tried, (111). In rev-vdW-DF2's tests of this slab with Cl, CO and an adatom, a finer k-mesh than the energies' moved an energy of adsorption by up to 0.009 eV (0.5%), a wider cell (where the site was the same) by 0.02 eV (0.9%), and more held layers by 0.06 eV (3.3%), where the percentages are of those energies' mean size. This face is as it was cut. A real clean Ir(100) takes on a denser, nearly hexagonal top layer, which many adsorbates undo, and which wasn't calculated.", "method": "Plane-wave PAW DFT. rev-vdW-DF2 made the structures and vibrations, from starts that learned potentials proposed, and r²SCAN+rVV10, optB88-vdW and RPBE are single points on those structures. optB88-vdW is close kin to rev-vdW-DF2, so their agreement shows little, and RPBE has no dispersion, so it binds large fragments too weakly. A star marks what is adsorbed. Each fragment is alone in its cell on a clean face, where a film that grows is crowded and rough. Energies are electronic, with no zero-point energy unless they say so. The slab is Ir80, with its lowest 48 atoms held, in a cell of 1.19 nm² by 25 Å, with a dipole correction. Its k-mesh is 2×2 shifted for structures and 3×3 shifted for energies, which are extrapolated from a Gaussian smearing of 0.2 eV. Each energy had a search for lower electronic states. rev-vdW-DF2's also tested for a magnet, and the other methods have spin only where it found one. Free molecules and solids were relaxed in rev-vdW-DF2 too, in cells and meshes of their own, and each method has one cutoff for them and the slab. Atoms count as bonded within 1.22 times the sum of their covalent radii plus 0.1 Å, and hollows of different stacking aren't told apart. Wavenumbers are with the slab held still, so by the reduced mass the stretch of a bond to one of its atoms is too low, by up to about half where that atom is much the lighter.", "search": "The learned potential PET-MAD relaxed 112 starts, which were made by docking it at random sites. It then tried 96 changes to the lowest. Another learned potential relaxed 144 more starts. DFT relaxed 2 of the proposed structures.", "known_errors": ["Against 9 binding energies of H, O and small molecules on Ru, Rh and Ir, derived from measurements, the mean absolute error was 0.33 eV (29% of the mean size) in rev-vdW-DF2, 0.49 (43%) in r²SCAN+rVV10, 0.33 (29%) in optB88-vdW and 0.29 (25%) in RPBE. In rev-vdW-DF2, all of them were too strong. RPBE's error is mostly that of NH₃ and two alkanes, which it binds too weakly or not at all. In rev-vdW-DF2, 7 differences between them of over 0.2 eV (0.61 on average) were 25% off, and 100% had the right sign. So rev-vdW-DF2 missed our pass mark (0.2 eV and 25%, with differences under 50% off and 85% right in sign). Trends between faces are barely tested. No measured case had a halogen, a precursor or a large ligand, or was on Mo or a compound.", "A random 75 early fragments were searched again, about three times as hard and from another seed. In rev-vdW-DF2 that found a state over 0.1 eV lower (3% of a mean formation energy) in 6 of them, by at most 0.8 eV. The larger ones among them had had about 50 to 65 starts on PET-MAD, where later ones have 112."], "first_starts_that_became_something_else_on_PET-MAD": {"cyclo[CCH2CHCHCHCH]* + H*": 13, "cyclo[CCHCH2CHCHCH]* + H*": 8, "cyclo[CCHCHCH2CHCH]* + H*": 5, "cyclo[CCCH2CHCHCH]* + 2 H*": 2, "others": 3}, "formation_energy_eV": {"reaction": "6 CH4(g) → cyclo[CH2CHCHCHCHCH]* + 8.5 H2(g)", "rev-vdW-DF2": 3.28, "r²SCAN+rVV10": 3.7, "optB88-vdW": 3.39, "RPBE": 5.64, "range": "2.36 eV, 59% of their mean size (0.42 eV without RPBE)", "signs": "agree"}, "in_rev-vdW-DF2": {"bonded": "C to 1 Ir (×5)", "bonds_to_the_slab_Å": {"C1–Ir(s)": [2.48], "C3–Ir(s)": [2.19], "C5–Ir(s)": [2.13], "C10–Ir(s)": [2.14], "C12–Ir(s)": [2.17]}, "own_bonds_Å": {"C1–C3": 1.44, "C3–C5": 1.49, "C5–C7": 1.52, "C7–C10": 1.52, "C1–C12": 1.45, "C10–C12": 1.49}, "bader_charge_e": -0.12, "bader_charges_e": {"C1": -0.09, "C3": -0.09, "C5": -0.09, "C7": 0.06, "C10": -0.09, "C12": -0.1}, "work_function_eV": {"clean": 5.81, "with_it": 4.86}, "d_band_centre_of_the_bonded_atoms_when_clean_eV": -2.02, "largest_move_of_a_slab_atom_Å": 0.09, "wavenumbers_cm-1": "78 129 136 297 311 412 427 529 539 548 609 782 801 805 824 894 899 907 955 974 1033 1038 1073 1122 1149 1206 1286 1303 1325 1346 1384 1409 2814 2976 2981 2984 3018 3026 3089", "poses_and_their_eV_above_it_on_the_structures_mesh": [["C to 1 Ir (×5)", 0.0], ["C to 1 Ir (×5)", 0.53]], "structure_Å": "C1 0.00 0.00 2.16; H2 -1.04 0.02 2.49; C3 0.72 1.25 2.12; H4 0.23 2.11 2.60; C5 2.21 1.22 2.12; H6 2.63 2.13 2.57; C7 2.79 -0.05 2.74; H8 2.56 -0.05 3.83; H9 3.88 -0.07 2.64; C10 2.17 -1.30 2.12; H11 2.56 -2.23 2.56; C12 0.67 -1.28 2.11; H13 0.16 -2.11 2.61; Ir(s) -0.06 1.35 0.08; Ir(s) 2.67 1.33 0.04; Ir(s) 2.67 -1.43 0.04; Ir(s) -0.05 -1.45 0.07"}, "run_times": ["a search for a fragment's poses with the learned potential PET-MAD (93 atoms): 782 s on 16 vCPUs (AMD EPYC).", "relaxations with a learned potential, and not DFT (93 atoms): 21 s on one shared H100.", "rev-vdW-DF2 relaxation of a slab, 3 runs (80 to 93 atoms): 58 to 263 s each on 16 vCPUs (AMD EPYC, Intel Xeon).", "rev-vdW-DF2 single point on a slab, with a search for lower electronic states, 3 runs (80 to 93 atoms): 29 to 654 s each on 16 vCPUs (AMD EPYC, Intel Xeon).", "r²SCAN+rVV10 single point on a slab, with a search for lower electronic states, 2 runs (80 to 93 atoms): 193 to 326 s each on 16 vCPUs (AMD EPYC).", "optB88-vdW single point on a slab, with a search for lower electronic states, 2 runs (80 to 93 atoms): 49 to 98 s each on 16 vCPUs (AMD EPYC, Intel Xeon).", "RPBE single point on a slab, with a search for lower electronic states, 2 runs (80 to 93 atoms): 56 to 76 s each on 16 vCPUs (AMD EPYC).", "rev-vdW-DF2 force constants of an adsorbate by finite differences in the DFT code, 3 runs (93 atoms): 474 to 815 s each on 16 vCPUs (AMD EPYC, Intel Xeon)."]}